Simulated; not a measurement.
{"formula": "AgAlSiSe4", "space_group": "I-4", "property": "point defect", "of": {"defect": "Sr on Ag's site"}, "method": {"name": "r²SCAN+rVV10 supercell at one k-point, searched from several starting structures in PBEsol, corrected for its size, and set against HSE06's band edges", "program": "VASP 6.6.1, with our DFT code for the band edges and the permittivity, and pydefect 0.10.1 for the correction"}, "notes": ["Charges from +1 to −1 were calculated, in a supercell of 56 atoms whose images lie 11.5 Å apart. There, at one mean-value k-point, away from Γ, VASP relaxed twelve defect structures with PBEsol, and then, with r²SCAN+rVV10, the best at each charge that the defect held. A relaxation stops, often at its first step in the second functional, once it is predicted to gain under 4 meV more in the first or 8 meV in the second, and that gain is counted. One that runs out of steps may have up to 50 meV left. The size correction (after Kumagai and Oba) uses a static permittivity of 8.5 to 8.7 by axis.", "The remaining notes are on the crystal's structure and ground state.", "r²SCAN+rVV10 puts Cu's and Ag's filled d levels too high, so such a compound's gap is typically 0.6 to 1.1 eV too narrow, and can close."], "caution": "Some of these results are doubtful; see the notes after them.", "values": {"host_band_gap_eV": 2.94, "stable_charges": null, "transition_levels": [{"charges": "+1/0", "above_valence_band_eV": null, "below_conduction_band_eV": null}, {"charges": "0/-1", "above_valence_band_eV": null, "below_conduction_band_eV": null}], "formation_energy_with_fermi_level_at_valence_band_top_eV": {"+1": 0.6, "0": null, "-1": 5.83}, "formation_energy_with_fermi_level_in_mid_gap_eV": 2.07, "growth_for_these_energies": {"favours_the_defect": "most", "chemical_potentials_from_elements_at_0_K_eV": {"Sr": -4.55, "Ag": 0.0}, "in_equilibrium_with": ["elemental Ag", "solid SiSe₂ (structure by analogy)", "solid SrAl₂Se₄ from the Materials Project"]}, "unpaired_electrons": {"+1": 0, "0": 1, "-1": 0}}, "structure": {"cell": {"a": 5.766, "c": 10.184}, "sites": [["Ag", "2a", 0, 0, 0], ["Al", "2c", 0, 0.5, 0.25], ["Si", "2b", 0, 0, 0.5], ["Se", "8g", 0.2166, 0.2304, 0.6354]], "relaxed_in": "r²SCAN+rVV10", "starting_structure": "a guess, made by putting other elements into a structure that a learned potential had relaxed, and scaling its cell"}, "ground_state": {"method": "r²SCAN+rVV10", "program": "our DFT code", "energy_above_hull_meV_per_atom": 0, "magnetic_order": "none"}, "notes_on_the_results": {"notes": ["Aligned by the mean electrostatic potential, HSE06's valence-band top lies 0.40 eV below r²SCAN+rVV10's, and its conduction-band bottom 0.19 eV above r²SCAN+rVV10's, whose gap is 2.34 eV with the supercell's settings. Unless it is said below, a deep level stays put while those edges move, so its depth changes by that edge's shift.", "The charges' crossing (+1/−1) lies 2.62 eV above the valence-band top.", "At a charge of +1, it has 4 Se at 2.89 Å, where Ag had 4 Se at 2.64 Å. At a charge of −1, it has 5 Se at 2.87 to 3.47 Å, where Ag had 4 Se at 2.64 Å, and lies 0.5 Å off the site, and one Se atom has moved 0.8 Å off its site. At a charge of 0 the defect has the localised electron. 27% of its orbital is on one Si, with 45% in all on three Se nearby. The Si's 4 bonds to Se, of 2.29 Å, lengthen by between 0.06 and 0.17 Å. The Si moves 0.20 Å relative to those neighbours. Farther out, one Sr at 5.01 Å moves most, by 0.61 Å inwards.", "The following capture's numbers are only for information, and aren't settled, since the energy of one of its two charges isn't. At a charge of 0 the defect can capture a hole from the valence-band top, which frees 2.48 eV. The atoms then move, by 10.1 amu^½ Å in mass-weighted distance, and give 0.79 eV to phonons, so the emission peaks at 1.69 eV. Of that relaxation, 0.09 eV is the correction for the cell's size, mostly for the ions' polarisation beyond it. The motion and its forces are only those within the cell. By the forces that set off that motion, the phonons' mean energy is 23 meV, and so the Huang–Rhys factor is 35. That makes the band 0.32 eV wide at half its height in the cold, and 0.49 eV at 300 K. The two states' parabolas cross 0.90 eV up, which is the classical barrier to capture without light. Any error in HSE06's gap passes into these energies.", "At a charge of 0 the electron is loosely trapped. In our tests such ones came out up to 1.1 eV deeper than in HSE06, so that charge's energy and levels aren't settled.", "These numbers aren't settled, and are only for information. The charges that came out stable are +1, 0 and −1. With the Fermi level at the valence-band top, the formation energy came out at 3.08 eV at a charge of 0. A localised carrier's energy is from an orbital of the distorted cell without it, and moves with its band edge from r²SCAN to HSE06. Counted from the valence-band top, the runs put the level (+1/0) at 2.48 eV and the level (0/−1) at 2.75 eV.", "Only the nearest neighbours are listed, so longer bonds may be left out. HSE06 often makes so wide a gap too narrow, by a few tenths of an eV or, in the widest, by over 2 eV, so levels may lie further from one edge or both than is given, and one just inside the true gap may be missed. The edges' error also passes into the formation energies of charged states, and of those with a shallow or localised carrier."], "on_the_method": {"known_error": "Twenty donors' levels were 0.15 eV from measured ones on average, but the seven deeper than 0.1 eV were 0.4 off and the worst 1.4; formation energies were 0.5 eV off for Schottky and Frenkel pairs, nearly all in halides, and a like calculation of neutral oxygen vacancies was 0.8 eV off."}}, "run_times": {"this_property": ["Our DFT code, r²SCAN single point, 2 runs (7 atoms): 13 s (245 k-points) and 14 s (4×4×4 k-mesh) on 4 vCPUs (AMD EPYC).", "Our DFT code, r²SCAN single point with band energies, 2 runs (7 atoms, 4×4×4 k-mesh): 12 s (bands at 19 k-points) and 20 s (bands at 63 k-points) on 4 vCPUs (AMD EPYC).", "Our DFT code, HSE06 single point with band energies (7 atoms, 4×4×4 k-mesh, bands at 4 k-points): 25 s on 16 vCPUs (AMD EPYC).", "Our DFT code, r²SCAN single point with band energies (7 atoms, 5×5×5 k-mesh, bands at 4 k-points): 6 s on 4 vCPUs (AMD EPYC).", "Our DFT code, r²SCAN DFPT Γ-point phonons, permittivity and Born charges with their ground state (7 atoms, 5×5×5 k-mesh, further k-points of its own for the field's response): 29 s on 16 vCPUs (Intel Xeon).", "pydefect, finite-size charge corrections, 18 runs: 2 to 3 s each on 4 vCPUs (Intel Xeon), summing to 37 s.", "Its runs, timed or not, include those on the perfect crystal, and any on an element, but not those behind its hull of competing phases."]}}